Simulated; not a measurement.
{"formula": "Rb2CoI4", "space_group": "P2_1/m", "property": "relaxed structure and formation energy", "method": {"name": "r²SCAN+U+rVV10 (U = 2.3 eV on Co)", "program": "our DFT code", "known_error": "On oxides and halides with a U in our tests, it missed measured formation enthalpies by 0.03 eV per atom and volumes by 2% on average. Its competing phases and elements may have used one too. Put on one zero, their energies agreed within 0.13 meV per atom in nine of ten, but about one magnetic run in fifty ended in another state."}, "notes": ["The values with spin–orbit coupling rest on a further run, with no atom moved and the spins started along c. All the others leave it out. In our tests on six compounds, our DFT code and VASP differed by 0.01 eV per atom on average in the coupling's effect on the formation energy.", "The hull is built from a list of measured and predicted phases of these elements, in the same method. Most of those were relaxed by a learned potential and then loosely by DFT, which in a few left the potential's cell as it was.", "The energies of the metals with a U, and of O₂, F₂ and Cl₂, each have a shift that is fitted to measured formation enthalpies.", "A label such as Rb1 counts that element's sites, in the structure's order.", "The formation energy is relative to bcc Rb, Co's fitted energy and solid I₂.", "Its gap is called direct or indirect in the zone of the magnetic cell, which is twice as large as the crystal's primitive cell and folds its bands.", "In our tests on five chlorides and bromides, the gap in r²SCAN with a U was up to 1.5 eV too narrow.", "With spin–orbit coupling a gap in r²SCAN+U+rVV10 is usually too narrow, so it needn't be nearer the real one than the gap without.", "r²SCAN+U+rVV10 can choose the wrong magnetic order, or give one to a crystal that really has none."], "caution": "Some of these results are doubtful; see the notes after them.", "values": {"formation_energy_eV_per_atom": -1.128, "energy_above_hull_meV_per_atom": 0, "band_gap_eV": 2.57, "gap_is_direct": false, "least_direct_gap_eV": 2.61, "density_g_per_cm3": 4.16, "volume_Å3_per_atom": 42.1, "magnetic_order": "antiferromagnetic", "kind_of_order_is_decided_in_this_method": true, "net_moment_μB_per_formula_unit": 0.0, "formation_energy_with_spin_orbit_eV_per_atom": -1.113, "band_gap_with_spin_orbit_eV": 2.4, "dimensions_of_bonding": 3, "is_polar": false, "nearest_neighbours_Å": {"Co–I": 2.6, "Rb–I": 3.6}, "neighbours": {"Rb1": "9 I at 3.60 to 4.21 Å and 1 Co at 4.00 Å", "Rb2": "8 I at 3.66 to 4.12 Å", "Co": "4 I (3 at 2.60 and 1 at 2.63 Å) [CoI₄ tetrahedron, angles 104 to 115°]", "I1": "1 Co at 2.60 Å and 4 Rb (1 at 3.60, 1 at 3.66 and 2 at 4.12 Å)", "I2": "1 Co at 2.63 Å and 5 Rb at 3.71 to 4.21 Å", "I3": "1 Co at 2.60 Å and 4 Rb at 3.69 to 3.78 Å"}, "lowest_mixture_of_other_formulas": [{"formula": "RbI", "space_group": "Fm-3m", "share_of_atoms": 0.571, "formation_energy_eV_per_atom": -1.71, "structure_is_from": "the Materials Project"}, {"formula": "CoI2", "space_group": "P-3m1", "share_of_atoms": 0.429, "formation_energy_eV_per_atom": -0.276, "structure_is_from": "the Materials Project"}], "energy_above_that_mixture_meV_per_atom": -32}, "measured": ["Measured at an unlisted temperature: a = 7.657 Å, b = 8.144 Å, c = 10.383 Å and β = 109.80° (Seifert and Stäudel, Zeitschrift für anorganische und allgemeine Chemie 429, 105, 1977; COD 1525243). The relaxed volume is 3.2% smaller. In the measured cell, the relaxed fractional coordinates put every atom within 0.05 Å of its measured place.", "Measured: density 4.02 g/cm³ (Sr2GeS4 type, single crystal, measured density).", "Measured: volume 43.51 Å³/atom (diffraction)."], "structure": {"cell": {"a": 7.582, "b": 8.03, "c": 10.288, "beta": 109.76}, "sites": [["Rb", "2e", 0.1972, 0.25, 0.0377], ["Rb", "2e", 0.2972, 0.25, 0.5866], ["Co", "2e", 0.8014, 0.25, 0.2146], ["I", "2e", 0.5804, 0.25, 0.3607], ["I", "2e", 0.631, 0.25, 0.9459], ["I", "4f", 0.0242, 0.5056, 0.2792]], "relaxed_in": "r²SCAN+U+rVV10 (U = 2.3 eV on Co)", "before_relaxation": {"source": "a measured one from the Crystallography Open Database", "space_group": "P2_1/m", "cell": {"a": 7.657, "b": 8.144, "c": 10.383, "beta": 109.8}, "sites": [["Rb", "2e", 0.1963, 0.25, 0.0354], ["Rb", "2e", 0.3019, 0.25, 0.5865], ["Co", "2e", 0.8044, 0.25, 0.2144], ["I", "2e", 0.5813, 0.25, 0.3569], ["I", "2e", 0.6354, 0.25, 0.9502], ["I", "4f", 0.0203, 0.504, 0.2782]]}}, "notes_on_the_results": {"notes": ["DFT reaches this structure both by itself and after a learned potential has taken the relaxation's first steps. No distortion of lower symmetry was looked for, except any that an order of spins or orbitals brings, so the crystal may be unstable against one.", "Another structure of this formula, one built by analogy in space group P2_1, is level with the crystal, and has nearly the same volume.", "The relaxed crystal is itself among the listed phases, one from the Materials Project, and the Materials Project or the COD lists a sample in its space group.", "Occupations of the d shells' natural orbitals, out of 1 for each spin, with U = 2.3 eV on Co: Co, majority 1.00 × 5 and minority 0.99 × 2, 0.15, 0.13, 0.12.", "The electrons with a U may settle in several states, and this is the lowest that a search found in this cell.", "Its band edges weren't searched for again with spin–orbit coupling, so its gap with that may be too wide."]}, "run_times": {"relaxation_and_ground_state": ["Our DFT code, r²SCAN+U+rVV10 single point, 3 runs (14 atoms): from 19 s (3×3×3 k-mesh, light settings) to 43 s (16 k-points, spin-polarised) on 4 vCPUs (AMD EPYC), summing to 91 s.", "Our DFT code, r²SCAN+U+rVV10 single point, 17 runs (spin-polarised): from 9 s (14 atoms, 20 k-points) to 22 s (28 atoms, 12 k-points, light settings) on 16 vCPUs (AMD EPYC), summing to 4.3 min.", "Our DFT code, r²SCAN+U+rVV10 search for the lowest filling of the orbitals, 2 runs (14 atoms, 6 k-points, spin-polarised, light settings): 3.2 to 3.6 min each on 4 vCPUs (AMD EPYC).", "Our DFT code, r²SCAN+U+rVV10 search for the lowest filling of the orbitals (28 atoms, 3 k-points, spin-polarised, light settings): 27 s on 16 vCPUs (AMD EPYC).", "Our DFT code, r²SCAN+U+rVV10 relaxation, 5 runs (spin-polarised): from 25 s (14 atoms, 12 k-points, 4 steps) to 60 s (28 atoms, 36 k-points, 2 steps) on 16 vCPUs (AMD EPYC), summing to 3.1 min.", "Our DFT code, r²SCAN+U+rVV10 single point with band energies, 3 runs (28 atoms, spin-polarised): from 36 s (9 k-points, bands at 11 k-points) to 2.0 min (36 k-points, bands at 46 k-points) on 16 vCPUs (AMD EPYC), summing to 4.7 min.", "Our DFT code, r²SCAN+U+rVV10+SOC single point with band energies (28 atoms, 9 k-points, bands at 11 k-points): 10 min on 32 vCPUs (AMD EPYC).", "Together these used 9.5 vCPU-hours."]}}